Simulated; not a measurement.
{"series": "A free film of brookite (Pbca) TiO2 with (001) faces, 6 layers of cations thick, at its crystal's own lattice, with n × (O replaced by 2 F) on each face of the cell", "what_changes": "the number n", "about": "These values are gathered from the members' own records, and the series may have further members that aren't given here. A pair of members is compared in the methods that have both. The methods disagree on it if two put it in opposite orders, each by more than any stated margin, and it's otherwise too close to tell if one is within that margin. Signs are counted likewise. A percentage is null where the mean size is within the margin. Agreement between methods doesn't show that they're right.", "quantities": [{"quantity": "the mean surface energy of its two faces, against free HF and H2O at 0 K, in J/m²", "methods_and_checks": ["Single points, in VASP unless another code is named, on r²SCAN+rVV10 structures that the learned potential PET-MAD searched, at 0 K with static nuclei. One-shot HSE06 is HSE06's energy and levels on r²SCAN+rVV10's orbitals, without self-consistency. It hasn't been checked against measurements. A search with twice the effort, from another seed, found a lower form, by over 0.02 J/m², in 3 of 34 films with an ending or moved ions that keep their phase. The largest gain was 0.09 J/m², or 8% of their mean surface energy. The records give the forms so found, but a film with no such start may have missed as much."], "members": [{"member": "n = 1", "note": "It lies on another cut of the crystal than the one that breaks the fewest bonds, on which it ended higher or left its phase. Like films may lie on either cut, and a difference between them can be mainly due to that.", "r²SCAN+rVV10": 0.631, "r²SCAN": 0.4, "PBEsol": 0.36, "LDA": 0.547, "one-shot HSE06": 0.287}, {"member": "n = 2", "note": "It lies on another cut of the crystal than the one that breaks the fewest bonds, on which it ended higher or left its phase. Like films may lie on either cut, and a difference between them can be mainly due to that.", "r²SCAN+rVV10": -0.031, "r²SCAN": -0.217, "PBEsol": -0.188, "LDA": -0.101, "one-shot HSE06": -0.264}], "agreement": {"margin": 0.02, "all methods": {"on_each_member's_sign": {"agree": 2, "disagree": 0}, "on_each_pair's_order": {"agree": 1, "disagree": 0}}, "r²SCAN against r²SCAN+rVV10": {"on_each_member's_sign": {"agree": 2, "disagree": 0}, "on_each_pair's_order": {"agree": 1, "disagree": 0}, "mean_difference": -0.208, "mean_absolute_difference_as_percent_of_the_mean_size": 63.0, "mean_absolute_difference_in_changes_between_members_as_percent_of_their_mean_size": 6.8}, "PBEsol against r²SCAN+rVV10": {"on_each_member's_sign": {"agree": 2, "disagree": 0}, "on_each_pair's_order": {"agree": 1, "disagree": 0}, "mean_difference": -0.214, "mean_absolute_difference_as_percent_of_the_mean_size": 64.7, "mean_absolute_difference_in_changes_between_members_as_percent_of_their_mean_size": 17.2}, "LDA against r²SCAN+rVV10": {"on_each_member's_sign": {"agree": 2, "disagree": 0}, "on_each_pair's_order": {"agree": 1, "disagree": 0}, "mean_difference": -0.077, "mean_absolute_difference_as_percent_of_the_mean_size": 23.3, "mean_absolute_difference_in_changes_between_members_as_percent_of_their_mean_size": 2.1}, "one-shot HSE06 against r²SCAN+rVV10": {"on_each_member's_sign": {"agree": 2, "disagree": 0}, "on_each_pair's_order": {"agree": 1, "disagree": 0}, "mean_difference": -0.289, "mean_absolute_difference_as_percent_of_the_mean_size": 87.2, "mean_absolute_difference_in_changes_between_members_as_percent_of_their_mean_size": 16.8}}}, {"quantity": "the film's energy over the compound's usual crystal, against free HF and H2O at 0 K, in meV per cation", "methods_and_checks": ["Single points, in VASP unless another code is named, on r²SCAN+rVV10 structures that the learned potential PET-MAD searched, at 0 K with static nuclei. One-shot HSE06 is HSE06's energy and levels on r²SCAN+rVV10's orbitals, without self-consistency. It hasn't been checked against measurements. A search with twice the effort, from another seed, found a lower form, by over 0.02 J/m², in 3 of 34 films with an ending or moved ions that keep their phase. The largest gain was 0.09 J/m², or 8% of their mean surface energy. The records give the forms so found, but a film with no such start may have missed as much."], "members": [{"member": "n = 1", "note": "It lies on another cut of the crystal than the one that breaks the fewest bonds, on which it ended higher or left its phase. Like films may lie on either cut, and a difference between them can be mainly due to that.", "r²SCAN+rVV10": 147.8, "r²SCAN": 75.1, "PBEsol": 51.5, "LDA": 110.4, "one-shot HSE06": 31.8}, {"member": "n = 2", "note": "It lies on another cut of the crystal than the one that breaks the fewest bonds, on which it ended higher or left its phase. Like films may lie on either cut, and a difference between them can be mainly due to that.", "r²SCAN+rVV10": -23.9, "r²SCAN": -85.1, "PBEsol": -90.6, "LDA": -57.9, "one-shot HSE06": -111.1}], "agreement": {"margin": 3.0, "all methods": {"on_each_member's_sign": {"agree": 2, "disagree": 0}, "on_each_pair's_order": {"agree": 1, "disagree": 0}}, "r²SCAN against r²SCAN+rVV10": {"on_each_member's_sign": {"agree": 2, "disagree": 0}, "on_each_pair's_order": {"agree": 1, "disagree": 0}, "mean_difference": -67.0, "mean_absolute_difference_as_percent_of_the_mean_size": 78.0, "mean_absolute_difference_in_changes_between_members_as_percent_of_their_mean_size": 6.7}, "PBEsol against r²SCAN+rVV10": {"on_each_member's_sign": {"agree": 2, "disagree": 0}, "on_each_pair's_order": {"agree": 1, "disagree": 0}, "mean_difference": -81.5, "mean_absolute_difference_as_percent_of_the_mean_size": 94.9, "mean_absolute_difference_in_changes_between_members_as_percent_of_their_mean_size": 17.2}, "LDA against r²SCAN+rVV10": {"on_each_member's_sign": {"agree": 2, "disagree": 0}, "on_each_pair's_order": {"agree": 1, "disagree": 0}, "mean_difference": -35.7, "mean_absolute_difference_as_percent_of_the_mean_size": 41.6, "mean_absolute_difference_in_changes_between_members_as_percent_of_their_mean_size": 2.0}, "one-shot HSE06 against r²SCAN+rVV10": {"on_each_member's_sign": {"agree": 2, "disagree": 0}, "on_each_pair's_order": {"agree": 1, "disagree": 0}, "mean_difference": -102.0, "mean_absolute_difference_as_percent_of_the_mean_size": 118.3, "mean_absolute_difference_in_changes_between_members_as_percent_of_their_mean_size": 16.8}}}, {"quantity": "the film's gap, in eV", "methods_and_checks": ["Single points, in VASP unless another code is named, on r²SCAN+rVV10 structures that the learned potential PET-MAD searched, at 0 K with static nuclei. One-shot HSE06 is HSE06's energy and levels on r²SCAN+rVV10's orbitals, without self-consistency. The crystals' ionisation energies in HSE06, one-shot or self-consistent, against 9 from photoemission on oxides and GaN: 7% off on average (our mark is 10%), and 3 are too large in size; the changes between them are 71% off (mark 50%), and 24 of 27 go the right way. This missed our marks. A search with twice the effort, from another seed, found a lower form, by over 0.02 J/m², in 3 of 34 films with an ending or moved ions that keep their phase. The largest gain was 0.09 J/m², or 8% of their mean surface energy. The records give the forms so found, but a film with no such start may have missed as much. One-shot gaps are wider than self-consistent ones by 10% in TiO2, 32% in CeO2, and within 5% of them in our other compounds that had both."], "members": [{"member": "n = 1", "note": "It lies on another cut of the crystal than the one that breaks the fewest bonds, on which it ended higher or left its phase. Like films may lie on either cut, and a difference between them can be mainly due to that.", "r²SCAN+rVV10": 2.87, "one-shot HSE06": 4.42}, {"member": "n = 2", "note": "It lies on another cut of the crystal than the one that breaks the fewest bonds, on which it ended higher or left its phase. Like films may lie on either cut, and a difference between them can be mainly due to that.", "r²SCAN+rVV10": 2.81, "one-shot HSE06": 4.36}], "agreement": {"margin": 0.05, "one-shot HSE06 against r²SCAN+rVV10": {"on_each_member's_sign": {"agree": 2, "disagree": 0}, "on_each_pair's_order": {"agree": 1, "disagree": 0}, "mean_difference": 1.55, "mean_absolute_difference_as_percent_of_the_mean_size": 54.6, "mean_absolute_difference_in_changes_between_members_as_percent_of_their_mean_size": 0.0}}}, {"quantity": "the crystal's ionisation energy through the film's faces, as their mean, in eV", "methods_and_checks": ["Single points, in VASP unless another code is named, on r²SCAN+rVV10 structures that the learned potential PET-MAD searched, at 0 K with static nuclei. One-shot HSE06 is HSE06's energy and levels on r²SCAN+rVV10's orbitals, without self-consistency. The crystals' ionisation energies in HSE06, one-shot or self-consistent, against 9 from photoemission on oxides and GaN: 7% off on average (our mark is 10%), and 3 are too large in size; the changes between them are 71% off (mark 50%), and 24 of 27 go the right way. This missed our marks. A search with twice the effort, from another seed, found a lower form, by over 0.02 J/m², in 3 of 34 films with an ending or moved ions that keep their phase. The largest gain was 0.09 J/m², or 8% of their mean surface energy. The records give the forms so found, but a film with no such start may have missed as much. One-shot gaps are wider than self-consistent ones by 10% in TiO2, 32% in CeO2, and within 5% of them in our other compounds that had both."], "members": [{"member": "n = 1", "note": "It lies on another cut of the crystal than the one that breaks the fewest bonds, on which it ended higher or left its phase. Like films may lie on either cut, and a difference between them can be mainly due to that.", "r²SCAN+rVV10": 8.52, "one-shot HSE06": 9.21}, {"member": "n = 2", "note": "It lies on another cut of the crystal than the one that breaks the fewest bonds, on which it ended higher or left its phase. Like films may lie on either cut, and a difference between them can be mainly due to that.", "r²SCAN+rVV10": 8.93, "one-shot HSE06": 9.62}], "agreement": {"margin": 0.05, "one-shot HSE06 against r²SCAN+rVV10": {"on_each_member's_sign": {"agree": 2, "disagree": 0}, "on_each_pair's_order": {"agree": 1, "disagree": 0}, "mean_difference": 0.69, "mean_absolute_difference_as_percent_of_the_mean_size": 7.9, "mean_absolute_difference_in_changes_between_members_as_percent_of_their_mean_size": 0.0}}}, {"quantity": "the energy of the change from the bare film, against free HF and H2O at 0 K, in eV for each (O replaced by 2 F)", "methods_and_checks": ["Single points, in VASP unless another code is named, on r²SCAN+rVV10 structures that the learned potential PET-MAD searched, at 0 K with static nuclei. One-shot HSE06 is HSE06's energy and levels on r²SCAN+rVV10's orbitals, without self-consistency. It hasn't been checked against measurements. A search with twice the effort, from another seed, found a lower form, by over 0.02 J/m², in 3 of 34 films with an ending or moved ions that keep their phase. The largest gain was 0.09 J/m², or 8% of their mean surface energy. The records give the forms so found, but a film with no such start may have missed as much."], "members": [{"member": "n = 1", "note": "It lies on another cut of the crystal than the one that breaks the fewest bonds, on which it ended higher or left its phase. Like films may lie on either cut, and a difference between them can be mainly due to that.", "r²SCAN+rVV10": -2.127, "r²SCAN": -1.961, "PBEsol": -1.711, "LDA": -2.081, "one-shot HSE06": -1.567}, {"member": "n = 2", "note": "It lies on another cut of the crystal than the one that breaks the fewest bonds, on which it ended higher or left its phase. Like films may lie on either cut, and a difference between them can be mainly due to that.", "r²SCAN+rVV10": -2.094, "r²SCAN": -1.942, "PBEsol": -1.708, "LDA": -2.051, "one-shot HSE06": -1.641}], "agreement": {"margin": 0.03, "all methods": {"on_each_member's_sign": {"agree": 2, "disagree": 0}, "on_each_pair's_order": {"agree": 0, "disagree": 1}}, "r²SCAN against r²SCAN+rVV10": {"on_each_member's_sign": {"agree": 2, "disagree": 0}, "on_each_pair's_order": {"agree": 0, "disagree": 0, "too_close_to_tell": 1}, "mean_difference": 0.159, "mean_absolute_difference_as_percent_of_the_mean_size": 7.5, "mean_absolute_difference_in_changes_between_members_as_percent_of_their_mean_size": 42.4}, "PBEsol against r²SCAN+rVV10": {"on_each_member's_sign": {"agree": 2, "disagree": 0}, "on_each_pair's_order": {"agree": 0, "disagree": 0, "too_close_to_tell": 1}, "mean_difference": 0.401, "mean_absolute_difference_as_percent_of_the_mean_size": 19.0, "mean_absolute_difference_in_changes_between_members_as_percent_of_their_mean_size": 90.9}, "LDA against r²SCAN+rVV10": {"on_each_member's_sign": {"agree": 2, "disagree": 0}, "on_each_pair's_order": {"agree": 0, "disagree": 0, "too_close_to_tell": 1}, "mean_difference": 0.0445, "mean_absolute_difference_as_percent_of_the_mean_size": 2.1, "mean_absolute_difference_in_changes_between_members_as_percent_of_their_mean_size": 9.1}, "one-shot HSE06 against r²SCAN+rVV10": {"on_each_member's_sign": {"agree": 2, "disagree": 0}, "on_each_pair's_order": {"agree": 0, "disagree": 1}, "mean_difference": 0.506, "mean_absolute_difference_as_percent_of_the_mean_size": 24.0, "mean_absolute_difference_in_changes_between_members_as_percent_of_their_mean_size": 324.2}}}, {"quantity": "the mean surface stress, in N/m", "methods_and_checks": ["Single points, in VASP unless another code is named, on r²SCAN+rVV10 structures that the learned potential PET-MAD searched, at 0 K with static nuclei. One-shot HSE06 is HSE06's energy and levels on r²SCAN+rVV10's orbitals, without self-consistency. It hasn't been checked against measurements. A search with twice the effort, from another seed, found a lower form, by over 0.02 J/m², in 3 of 34 films with an ending or moved ions that keep their phase. The largest gain was 0.09 J/m², or 8% of their mean surface energy. The records give the forms so found, but a film with no such start may have missed as much."], "members": [{"member": "n = 1", "note": "It lies on another cut of the crystal than the one that breaks the fewest bonds, on which it ended higher or left its phase. Like films may lie on either cut, and a difference between them can be mainly due to that.", "r²SCAN+rVV10": 0.22}, {"member": "n = 2", "note": "It lies on another cut of the crystal than the one that breaks the fewest bonds, on which it ended higher or left its phase. Like films may lie on either cut, and a difference between them can be mainly due to that.", "r²SCAN+rVV10": -0.84}]}]}